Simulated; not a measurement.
{"material": "amorphous Ga₂Ti₂O₇ on GaN", "family": "amorphous insulators on GaN and silicon carbide", "design": {"channel": "GaN", "host": "Ti", "guest": "Ga", "share": 0.5, "nitrogen": 0}, "what": "one periodic stack of amorphous Ga₂Ti₂O₇ and GaN(0001), with two interfaces", "formula": "Ga142Ti22H18N120O86", "method": "Quenched from the melt with the learned potential PET-MAD, and partly relaxed in r²SCAN with the channel's inner planes held. The barriers use this stack's line-up, HSE06 edges for the channel, and dielectric-dependent PBE0 edges for the vibrating glass. The channel is two mirrored halves, whose backs are capped with hydrogen and face each other across a gap.", "check_against_measurements": {"summary": "Barriers for holes were compared with 18 photoemission values from three groups, mostly of simple oxides on GaN. A change of insulator within one group's values was 0.63 eV off, against 1.03 eV for predicting no change, but among the metal oxides alone it was hardly better than predicting no change. Barriers for electrons failed the same check (1.6 eV off, no better than no change), and oxynitrides, the interface's own dipole and the other properties are unchecked.", "properties": {"barrier for holes": {"bar": "missed, with an error in a change of 0.63 eV, where 0.5 was allowed and predicting no change gives 1.03", "least_change_taken_as_resolved": "0.65 eV"}}, "failed": {"barrier for electrons": "an error in a change of 1.63 eV, against a bar of 0.50 and 1.60 for predicting no change"}}, "known_limit": "Against 12 measured cases on GaN and SiC, ten of this method's conduction edges were within about 0.8 eV, as often high as low. MgO's was about 3 eV too low, and that of an oxide of Al and Ti 1.5 eV too high. So a change in the barrier for electrons between insulators was no better than predicting none.", "caveats": ["By our own rule, a cell is partly crystallised if its cations' strongest Bragg peak is over half a perfect crystal's. Glassy ones have 0.15 to 0.4 of it, and some lie between.", "The hybrid's gaps of these glasses can miss those of real films by about 2 eV either way. Silica's is 9.9 eV against a measured 8.9 (Afanas'ev and Stesmans, 2000), and MgO's barriers on GaN are 2.3 eV for holes and 0.1 for electrons, against a measured 1.2 and 2.8 (Supardan and colleagues, 2019)."], "against_photoemission": "This very pair wasn't compared. In the check's Ga₂O₃ on GaN, the insulator's conduction edge over the channel's valence edge is 0.38 eV below one group's measured value, and the barrier for holes is within 0.1 eV of one group's measured value. In the check's TiO₂ on GaN, the insulator's conduction edge over the channel's valence edge is 0.53 eV above one group's measured value, and the barrier for holes is 0.34 eV above one group's measured value. This design may miss by another amount.", "quench_ps": 14.1, "partly_crystallised": false, "strongest_bragg_peak_of_the_cations": 0.274, "barriers_ev": {"electrons": 1.422, "holes": 0.786}, "r2scan_gap_at_one_k_point_ev": 1.851, "largest_force_left_ev_angstrom": 0.109, "structure_from_learned_potential": {"lattice_angstrom": [[9.567, 5.524, 0.0], [-9.567, 5.524, 0.0], [0.0, 0.0, 48.496]], "sites_fractional": [["Ga", 0.9991, 0.4914, 0.5785], ["Ga", 0.1589, 0.8226, 0.5778], ["Ga", 0.001, 0.9968, 0.5777], ["Ga", 0.1659, 0.3266, 0.5772], ["Ga", 0.3288, 0.6575, 0.577], ["Ga", 0.3321, 0.1597, 0.5784], ["Ga", 0.4978, 0.4933, 0.577], ["Ga", 0.6676, 0.8288, 0.5788], ["Ga", 0.496, 0.9895, 0.5794], ["Ga", 0.6663, 0.3324, 0.5788], ["Ga", 0.8313, 0.6649, 0.5773], ["Ga", 0.8346, 0.1608, 0.5796], ["N", 0.1619, 0.659, 0.5645], ["N", 0.3308, 0.9912, 0.5661], ["N", 0.1673, 0.1616, 0.5645], ["N", 0.3317, 0.4934, 0.5645], ["N", 0.4991, 0.8254, 0.5654], ["N", 0.4986, 0.3258, 0.5648], ["N", 0.6629, 0.6621, 0.5648], ["N", 0.8328, 0.9956, 0.5652], ["N", 0.665, 0.1612, 0.5674], ["N", 0.8353, 0.4987, 0.5654], ["N", 0.9973, 0.8295, 0.5645], ["N", 0.9977, 0.3252, 0.5649], ["Ga", 0.1656, 0.6656, 0.5247], ["Ga", 0.3332, 0.999, 0.5254], ["Ga", 0.1669, 0.166, 0.5247], ["Ga", 0.3331, 0.4992, 0.5245], ["Ga", 0.5003, 0.8324, 0.5251], ["Ga", 0.4998, 0.3321, 0.5248], ["Ga", 0.6662, 0.6665, 0.5247], ["Ga", 0.8333, 0.9998, 0.5251], ["Ga", 0.6666, 0.1659, 0.5259], ["Ga", 0.834, 0.5, 0.5251], ["Ga", 0.9997, 0.8332, 0.5246], ["Ga", 0.9995, 0.3321, 0.5249], ["N", 0.0, 0.5, 0.5118], ["N", 0.1667, 0.8333, 0.5118], ["N", 0.0, 0.0, 0.5118], ["N", 0.1667, 0.3333, 0.5118], ["N", 0.3333, 0.6667, 0.5118], ["N", 0.3333, 0.1667, 0.5118], ["N", 0.5, 0.5, 0.5118], ["N", 0.6667, 0.8333, 0.5118], ["N", 0.5, 0.0, 0.5118], ["N", 0.6667, 0.3333, 0.5118], ["N", 0.8333, 0.6667, 0.5118], ["N", 0.8333, 0.1667, 0.5118], ["Ga", 0.0, 0.5, 0.4714], ["Ga", 0.1667, 0.8333, 0.4714], ["Ga", 0.0, 0.0, 0.4714], ["Ga", 0.1667, 0.3333, 0.4714], ["Ga", 0.3333, 0.6667, 0.4714], ["Ga", 0.3333, 0.1667, 0.4714], ["Ga", 0.5, 0.5, 0.4714], ["Ga", 0.6667, 0.8333, 0.4714], ["Ga", 0.5, 0.0, 0.4714], ["Ga", 0.6667, 0.3333, 0.4714], ["Ga", 0.8333, 0.6667, 0.4714], ["Ga", 0.8333, 0.1667, 0.4714], ["N", 0.1667, 0.6667, 0.4582], ["N", 0.3333, 1.0, 0.4582], ["N", 0.1667, 0.1667, 0.4582], ["N", 0.3333, 0.5, 0.4582], ["N", 0.5, 0.8333, 0.4582], ["N", 0.5, 0.3333, 0.4582], ["N", 0.6667, 0.6667, 0.4582], ["N", 0.8333, 1.0, 0.4582], ["N", 0.6667, 0.1667, 0.4582], ["N", 0.8333, 0.5, 0.4582], ["N", 0.0, 0.8333, 0.4582], ["N", 1.0, 0.3333, 0.4582], ["Ga", 0.1667, 0.6667, 0.4179], ["Ga", 0.3333, 1.0, 0.4179], ["Ga", 0.1667, 0.1667, 0.4179], ["Ga", 0.3333, 0.5, 0.4179], ["Ga", 0.5, 0.8333, 0.4179], ["Ga", 0.5, 0.3333, 0.4179], ["Ga", 0.6667, 0.6667, 0.4179], ["Ga", 0.8333, 1.0, 0.4179], ["Ga", 0.6667, 0.1667, 0.4179], ["Ga", 0.8333, 0.5, 0.4179], ["Ga", 0.0, 0.8333, 0.4179], ["Ga", 1.0, 0.3333, 0.4179], ["N", 0.0, 0.5, 0.4047], ["N", 0.1667, 0.8333, 0.4047], ["N", 0.0, 0.0, 0.4047], ["N", 0.1667, 0.3333, 0.4047], ["N", 0.3333, 0.6667, 0.4047], ["N", 0.3333, 0.1667, 0.4047], ["N", 0.5, 0.5, 0.4047], ["N", 0.6667, 0.8333, 0.4047], ["N", 0.5, 0.0, 0.4047], ["N", 0.6667, 0.3333, 0.4047], ["N", 0.8333, 0.6667, 0.4047], ["N", 0.8333, 0.1667, 0.4047], ["Ga", 0.0, 0.5, 0.3643], ["Ga", 0.1667, 0.8333, 0.3643], ["Ga", 0.0, 0.0, 0.3643], ["Ga", 0.1667, 0.3333, 0.3643], ["Ga", 0.3333, 0.6667, 0.3643], ["Ga", 0.3333, 0.1667, 0.3643], ["Ga", 0.5, 0.5, 0.3643], ["Ga", 0.6667, 0.8333, 0.3643], ["Ga", 0.5, 0.0, 0.3643], ["Ga", 0.6667, 0.3333, 0.3643], ["Ga", 0.8333, 0.6667, 0.3643], ["Ga", 0.8333, 0.1667, 0.3643], ["N", 0.1667, 0.6667, 0.3511], ["N", 0.3333, 1.0, 0.3511], ["N", 0.1667, 0.1667, 0.3511], ["N", 0.3333, 0.5, 0.3511], ["N", 0.5, 0.8333, 0.3511], ["N", 0.5, 0.3333, 0.3511], ["N", 0.6667, 0.6667, 0.3511], ["N", 0.8333, 1.0, 0.3511], ["N", 0.6667, 0.1667, 0.3511], ["N", 0.8333, 0.5, 0.3511], ["N", 0.0, 0.8333, 0.3511], ["N", 1.0, 0.3333, 0.3511], ["H", 0.3333, 1.0, 0.3301], ["H", 0.1667, 0.1667, 0.3301], ["H", 0.3333, 0.5, 0.3301], ["H", 0.5, 0.8333, 0.3301], ["H", 0.6667, 0.6667, 0.3301], ["H", 0.6667, 0.1667, 0.3301], ["H", 0.8333, 0.5, 0.3301], ["H", 0.0, 0.8333, 0.3301], ["H", 1.0, 0.3333, 0.3301], ["Ga", 0.9951, 0.4946, 0.9994], ["Ga", 0.1608, 0.8251, 0.9987], ["Ga", 0.0044, 0.0036, 0.9982], ["Ga", 0.1662, 0.3354, 0.999], ["Ga", 0.3314, 0.6698, 0.9987], ["Ga", 0.3311, 0.1684, 0.0013], ["Ga", 0.499, 0.5063, 0.0022], ["Ga", 0.6678, 0.8402, 0.9992], ["Ga", 0.4962, 0.0005, 0.0017], ["Ga", 0.6655, 0.3362, 0.0006], ["Ga", 0.8319, 0.6662, 0.0002], ["Ga", 0.8337, 0.1675, 0.0005], ["N", 0.163, 0.6621, 0.0128], ["N", 0.3255, 0.9969, 0.0126], ["N", 0.1659, 0.1687, 0.0135], ["N", 0.331, 0.5038, 0.0131], ["N", 0.4987, 0.8343, 0.0137], ["N", 0.4977, 0.3361, 0.0137], ["N", 0.6684, 0.6726, 0.0129], ["N", 0.837, 0.0011, 0.0125], ["N", 0.6652, 0.1688, 0.0133], ["N", 0.8318, 0.5002, 0.0138], ["N", 0.0001, 0.8354, 0.0122], ["N", 0.9987, 0.3329, 0.0135], ["Ga", 0.1664, 0.6658, 0.0531], ["Ga", 0.3315, 0.999, 0.0533], ["Ga", 0.1661, 0.167, 0.0534], ["Ga", 0.3321, 0.5004, 0.0533], ["Ga", 0.4997, 0.8327, 0.0535], ["Ga", 0.5, 0.3337, 0.0539], ["Ga", 0.6676, 0.6683, 0.0534], ["Ga", 0.8342, 0.0, 0.0531], ["Ga", 0.6668, 0.1672, 0.0536], ["Ga", 0.8336, 0.5001, 0.0536], ["Ga", 0.0005, 0.8343, 0.0529], ["Ga", 0.0, 0.3336, 0.0534], ["N", 0.0, 0.5, 0.0668], ["N", 0.1667, 0.8333, 0.0668], ["N", 0.0, 0.0, 0.0668], ["N", 0.1667, 0.3333, 0.0668], ["N", 0.3333, 0.6667, 0.0668], ["N", 0.3333, 0.1667, 0.0668], ["N", 0.5, 0.5, 0.0668], ["N", 0.6667, 0.8333, 0.0668], ["N", 0.5, 0.0, 0.0668], ["N", 0.6667, 0.3333, 0.0668], ["N", 0.8333, 0.6667, 0.0668], ["N", 0.8333, 0.1667, 0.0668], ["Ga", 0.0, 0.5, 0.1071], ["Ga", 0.1667, 0.8333, 0.1071], ["Ga", 0.0, 0.0, 0.1071], ["Ga", 0.1667, 0.3333, 0.1071], ["Ga", 0.3333, 0.6667, 0.1071], ["Ga", 0.3333, 0.1667, 0.1071], ["Ga", 0.5, 0.5, 0.1071], ["Ga", 0.6667, 0.8333, 0.1071], ["Ga", 0.5, 0.0, 0.1071], ["Ga", 0.6667, 0.3333, 0.1071], ["Ga", 0.8333, 0.6667, 0.1071], ["Ga", 0.8333, 0.1667, 0.1071], ["N", 0.1667, 0.6667, 0.1203], ["N", 0.3333, 1.0, 0.1203], ["N", 0.1667, 0.1667, 0.1203], ["N", 0.3333, 0.5, 0.1203], ["N", 0.5, 0.8333, 0.1203], ["N", 0.5, 0.3333, 0.1203], ["N", 0.6667, 0.6667, 0.1203], ["N", 0.8333, 1.0, 0.1203], ["N", 0.6667, 0.1667, 0.1203], ["N", 0.8333, 0.5, 0.1203], ["N", 0.0, 0.8333, 0.1203], ["N", 1.0, 0.3333, 0.1203], ["Ga", 0.1667, 0.6667, 0.1607], ["Ga", 0.3333, 1.0, 0.1607], ["Ga", 0.1667, 0.1667, 0.1607], ["Ga", 0.3333, 0.5, 0.1607], ["Ga", 0.5, 0.8333, 0.1607], ["Ga", 0.5, 0.3333, 0.1607], ["Ga", 0.6667, 0.6667, 0.1607], ["Ga", 0.8333, 1.0, 0.1607], ["Ga", 0.6667, 0.1667, 0.1607], ["Ga", 0.8333, 0.5, 0.1607], ["Ga", 0.0, 0.8333, 0.1607], ["Ga", 1.0, 0.3333, 0.1607], ["N", 0.0, 0.5, 0.1739], ["N", 0.1667, 0.8333, 0.1739], ["N", 0.0, 0.0, 0.1739], ["N", 0.1667, 0.3333, 0.1739], ["N", 0.3333, 0.6667, 0.1739], ["N", 0.3333, 0.1667, 0.1739], ["N", 0.5, 0.5, 0.1739], ["N", 0.6667, 0.8333, 0.1739], ["N", 0.5, 0.0, 0.1739], ["N", 0.6667, 0.3333, 0.1739], ["N", 0.8333, 0.6667, 0.1739], ["N", 0.8333, 0.1667, 0.1739], ["Ga", 0.0, 0.5, 0.2142], ["Ga", 0.1667, 0.8333, 0.2142], ["Ga", 0.0, 0.0, 0.2142], ["Ga", 0.1667, 0.3333, 0.2142], ["Ga", 0.3333, 0.6667, 0.2142], ["Ga", 0.3333, 0.1667, 0.2142], ["Ga", 0.5, 0.5, 0.2142], ["Ga", 0.6667, 0.8333, 0.2142], ["Ga", 0.5, 0.0, 0.2142], ["Ga", 0.6667, 0.3333, 0.2142], ["Ga", 0.8333, 0.6667, 0.2142], ["Ga", 0.8333, 0.1667, 0.2142], ["N", 0.1667, 0.6667, 0.2274], ["N", 0.3333, 1.0, 0.2274], ["N", 0.1667, 0.1667, 0.2274], ["N", 0.3333, 0.5, 0.2274], ["N", 0.5, 0.8333, 0.2274], ["N", 0.5, 0.3333, 0.2274], ["N", 0.6667, 0.6667, 0.2274], ["N", 0.8333, 1.0, 0.2274], ["N", 0.6667, 0.1667, 0.2274], ["N", 0.8333, 0.5, 0.2274], ["N", 0.0, 0.8333, 0.2274], ["N", 1.0, 0.3333, 0.2274], ["H", 0.3333, 1.0, 0.2485], ["H", 0.1667, 0.1667, 0.2485], ["H", 0.3333, 0.5, 0.2485], ["H", 0.5, 0.8333, 0.2485], ["H", 0.6667, 0.6667, 0.2485], ["H", 0.6667, 0.1667, 0.2485], ["H", 0.8333, 0.5, 0.2485], ["H", 0.0, 0.8333, 0.2485], ["H", 1.0, 0.3333, 0.2485], ["O", 0.2695, 0.9088, 0.6576], ["Ti", 0.8432, 0.4501, 0.8779], ["O", 0.8926, 0.9991, 0.6621], ["O", 0.3109, 0.289, 0.763], ["Ti", 0.4979, 0.3542, 0.8753], ["O", 0.7747, 0.2635, 0.6652], ["O", 0.0387, 0.7432, 0.7991], ["O", 0.3522, 0.9676, 0.8023], ["O", 0.3185, 0.1539, 0.6166], ["O", 0.4718, 0.1271, 0.6827], ["O", 0.0544, 0.9438, 0.8659], ["Ti", 0.9966, 0.6035, 0.8227], ["O", 0.4869, 0.3561, 0.9127], ["Ti", 0.5875, 0.9889, 0.8526], ["Ti", 0.0116, 0.1562, 0.6414], ["O", 0.9642, 0.2531, 0.9166], ["Ti", 0.2198, 0.1152, 0.7356], ["Ga", 0.0289, 0.6954, 0.6485], ["O", 0.2916, 0.9747, 0.9239], ["O", 0.6897, 0.1834, 0.9231], ["O", 0.5849, 0.5119, 0.7163], ["Ga", 0.4767, 0.4029, 0.7451], ["Ga", 0.673, 0.6952, 0.7028], ["Ti", 0.3574, 0.3307, 0.6379], ["O", 0.939, 0.3717, 0.8633], ["O", 0.3885, 0.9468, 0.8587], ["Ti", 0.6463, 0.1398, 0.6877], ["O", 0.0832, 0.148, 0.7117], ["Ti", 0.579, 0.196, 0.7449], ["O", 0.8086, 0.6856, 0.6148], ["O", 0.658, 0.3533, 0.8711], ["O", 0.1393, 0.8125, 0.6157], ["O", 0.4957, 0.7931, 0.8649], ["O", 0.4857, 0.0011, 0.9639], ["Ti", 0.5691, 0.6848, 0.8784], ["Ga", 0.1532, 0.127, 0.8751], ["O", 0.8264, 0.1582, 0.9627], ["O", 0.1621, 0.3399, 0.962], ["O", 0.2894, 0.6351, 0.614], ["O", 0.614, 0.9455, 0.8194], ["O", 0.3947, 0.1077, 0.7379], ["Ga", 0.1733, 0.992, 0.6366], ["O", 0.5237, 0.3771, 0.6587], ["O", 0.5025, 0.5197, 0.9633], ["O", 0.3388, 0.1852, 0.8652], ["O", 0.1682, 0.9756, 0.7063], ["Ti", 0.1995, 0.3212, 0.6918], ["O", 0.6966, 0.6834, 0.6626], ["O", 0.6444, 0.3514, 0.9629], ["O", 0.9943, 0.4509, 0.6163], ["Ga", 0.1991, 0.0506, 0.9392], ["O", 0.1512, 0.1452, 0.9134], ["O", 0.0035, 0.8475, 0.6583], ["Ti", 0.383, 0.0793, 0.836], ["Ga", 0.522, 0.3236, 0.6943], ["O", 0.0673, 0.4914, 0.8149], ["Ga", 0.3174, 0.9586, 0.6946], ["O", 0.5331, 0.7365, 0.7123], ["O", 0.628, 0.1562, 0.7799], ["O", 0.7962, 0.45, 0.8126], ["O", 0.3498, 0.8245, 0.7106], ["O", 0.6585, 0.3067, 0.7138], ["O", 0.9767, 0.7565, 0.9126], ["Ti", 0.3277, 0.7888, 0.6392], ["O", 0.7591, 0.7724, 0.8776], ["O", 0.1496, 0.713, 0.8472], ["O", 0.5052, 0.894, 0.9194], ["Ga", 0.8351, 0.3847, 0.6378], ["O", 0.3508, 0.6937, 0.9605], ["O", 0.4914, 0.9461, 0.617], ["O", 0.2316, 0.364, 0.816], ["Ga", 0.9179, 0.2088, 0.8802], ["Ti", 0.6354, 0.3061, 0.8037], ["Ga", 0.3545, 0.6655, 0.6961], ["Ti", 0.9731, 0.6471, 0.9422], ["O", 0.1682, 0.3213, 0.6155], ["O", 0.8509, 0.6615, 0.9625], ["O", 0.8375, 0.1417, 0.6186], ["O", 0.6966, 0.8545, 0.6176], ["O", 0.7493, 0.0682, 0.8708], ["O", 0.0416, 0.0297, 0.9597], ["Ti", 0.2881, 0.7339, 0.8687], ["Ti", 0.9273, 0.78, 0.8787], ["O", 0.6889, 0.371, 0.6159], ["O", 0.5125, 0.5121, 0.8625], ["O", 0.6301, 0.0678, 0.7248], ["O", 0.9627, 0.4775, 0.9615], ["O", 0.0519, 0.307, 0.6633], ["Ti", 0.6327, 0.027, 0.9425], ["Ga", 0.6663, 0.9931, 0.6338], ["O", 0.0104, 0.9992, 0.6159], ["O", 0.5159, 0.6428, 0.9124], ["O", 0.2372, 0.7205, 0.905], ["O", 0.3505, 0.2923, 0.7093], ["Ga", 0.8609, 0.3195, 0.9382], ["O", 0.8826, 0.4783, 0.9143], ["Ti", 0.8246, 0.8247, 0.6406], ["O", 0.1493, 0.6282, 0.6566], ["Ga", 0.1663, 0.9248, 0.7938], ["O", 0.8967, 0.6152, 0.8591], ["O", 0.4815, 0.8364, 0.7662], ["O", 0.133, 0.9993, 0.7625], ["Ga", 0.5198, 0.8777, 0.7312], ["O", 0.1805, 0.1612, 0.6567], ["O", 0.2368, 0.4837, 0.7069], ["Ga", 0.0551, 0.1945, 0.9406], ["Ti", 0.137, 0.4107, 0.8391], ["O", 0.0739, 0.229, 0.8618], ["O", 0.8511, 0.5463, 0.6536], ["O", 0.8441, 0.8271, 0.7124], ["Ga", 0.2983, 0.2593, 0.802], ["O", 0.6531, 0.852, 0.9611], ["O", 0.2137, 0.078, 0.8169], ["O", 0.574, 0.1529, 0.833], ["O", 0.3416, 0.1935, 0.9624], ["Ga", 0.5049, 0.6854, 0.9475], ["Ga", 0.1603, 0.4751, 0.6375], ["Ga", 0.5152, 0.9643, 0.7916], ["O", 0.4951, 0.4719, 0.6148], ["O", 0.4143, 0.7365, 0.6613], ["Ga", 0.6748, 0.5203, 0.6377], ["O", 0.3104, 0.4368, 0.6593], ["Ga", 0.9934, 0.9579, 0.6946], ["Ti", 0.3286, 0.8393, 0.9341], ["O", 0.6277, 0.9894, 0.6696], ["Ti", 0.4989, 0.3575, 0.949], ["O", 0.4702, 0.2937, 0.8165], ["O", 0.145, 0.7793, 0.9605], ["O", 0.5915, 0.3546, 0.7654], ["O", 0.2576, 0.5545, 0.8596]]}, "structure_after_r2scan": {"lattice_angstrom": [[9.567, 5.524, 0.0], [-9.567, 5.524, 0.0], [0.0, 0.0, 48.496]], "sites_fractional": [["Ga", 0.0018, 0.4948, 0.5785], ["Ga", 0.1622, 0.8261, 0.5779], ["Ga", 0.0037, 0.0004, 0.578], ["Ga", 0.1686, 0.3298, 0.5775], ["Ga", 0.3319, 0.6612, 0.5773], ["Ga", 0.3351, 0.1636, 0.5785], ["Ga", 0.5006, 0.4971, 0.577], ["Ga", 0.6706, 0.8324, 0.5794], ["Ga", 0.499, 0.9933, 0.5792], ["Ga", 0.6689, 0.335, 0.5792], ["Ga", 0.8339, 0.6685, 0.5775], ["Ga", 0.8376, 0.1644, 0.5799], ["N", 0.1647, 0.6621, 0.5646], ["N", 0.3334, 0.9948, 0.5661], ["N", 0.1699, 0.1649, 0.5646], ["N", 0.3341, 0.4966, 0.5646], ["N", 0.5021, 0.8286, 0.5656], ["N", 0.5017, 0.3295, 0.565], ["N", 0.6658, 0.6659, 0.565], ["N", 0.8354, 0.9988, 0.5654], ["N", 0.668, 0.1645, 0.5673], ["N", 0.8374, 0.5017, 0.5657], ["N", 0.0002, 0.833, 0.5647], ["N", 0.0004, 0.3285, 0.5651], ["Ga", 0.1659, 0.6659, 0.5248], ["Ga", 0.3335, 0.9995, 0.5254], ["Ga", 0.1671, 0.1665, 0.5248], ["Ga", 0.3333, 0.4995, 0.5246], ["Ga", 0.5007, 0.8327, 0.5252], ["Ga", 0.5002, 0.3324, 0.525], ["Ga", 0.6665, 0.6672, 0.5249], ["Ga", 0.8336, 0.0001, 0.5252], ["Ga", 0.6671, 0.1664, 0.5259], ["Ga", 0.8342, 0.5005, 0.5252], ["Ga", 0.0, 0.8336, 0.5248], ["Ga", 0.9997, 0.3324, 0.525], ["N", 0.0, 0.5, 0.5118], ["N", 0.1667, 0.8333, 0.5118], ["N", 0.0, 0.0, 0.5118], ["N", 0.1667, 0.3333, 0.5118], ["N", 0.3333, 0.6667, 0.5118], ["N", 0.3333, 0.1667, 0.5118], ["N", 0.5, 0.5, 0.5118], ["N", 0.6667, 0.8333, 0.5118], ["N", 0.5, 0.0, 0.5118], ["N", 0.6667, 0.3333, 0.5118], ["N", 0.8333, 0.6667, 0.5118], ["N", 0.8333, 0.1667, 0.5118], ["Ga", 0.0, 0.5, 0.4714], ["Ga", 0.1667, 0.8333, 0.4714], ["Ga", 0.0, 0.0, 0.4714], ["Ga", 0.1667, 0.3333, 0.4714], ["Ga", 0.3333, 0.6667, 0.4714], ["Ga", 0.3333, 0.1667, 0.4714], ["Ga", 0.5, 0.5, 0.4714], ["Ga", 0.6667, 0.8333, 0.4714], ["Ga", 0.5, 0.0, 0.4714], ["Ga", 0.6667, 0.3333, 0.4714], ["Ga", 0.8333, 0.6667, 0.4714], ["Ga", 0.8333, 0.1667, 0.4714], ["N", 0.1667, 0.6667, 0.4582], ["N", 0.3333, 1.0, 0.4582], ["N", 0.1667, 0.1667, 0.4582], ["N", 0.3333, 0.5, 0.4582], ["N", 0.5, 0.8333, 0.4582], ["N", 0.5, 0.3333, 0.4582], ["N", 0.6667, 0.6667, 0.4582], ["N", 0.8333, 1.0, 0.4582], ["N", 0.6667, 0.1667, 0.4582], ["N", 0.8333, 0.5, 0.4582], ["N", 0.0, 0.8333, 0.4582], ["N", 1.0, 0.3333, 0.4582], ["Ga", 0.1667, 0.6667, 0.4179], ["Ga", 0.3333, 1.0, 0.4179], ["Ga", 0.1667, 0.1667, 0.4179], ["Ga", 0.3333, 0.5, 0.4179], ["Ga", 0.5, 0.8333, 0.4179], ["Ga", 0.5, 0.3333, 0.4179], ["Ga", 0.6667, 0.6667, 0.4179], ["Ga", 0.8333, 1.0, 0.4179], ["Ga", 0.6667, 0.1667, 0.4179], ["Ga", 0.8333, 0.5, 0.4179], ["Ga", 0.0, 0.8333, 0.4179], ["Ga", 1.0, 0.3333, 0.4179], ["N", 0.0, 0.5, 0.4047], ["N", 0.1667, 0.8333, 0.4047], ["N", 0.0, 0.0, 0.4047], ["N", 0.1667, 0.3333, 0.4047], ["N", 0.3333, 0.6667, 0.4047], ["N", 0.3333, 0.1667, 0.4047], ["N", 0.5, 0.5, 0.4047], ["N", 0.6667, 0.8333, 0.4047], ["N", 0.5, 0.0, 0.4047], ["N", 0.6667, 0.3333, 0.4047], ["N", 0.8333, 0.6667, 0.4047], ["N", 0.8333, 0.1667, 0.4047], ["Ga", 0.0, 0.5, 0.3643], ["Ga", 0.1667, 0.8333, 0.3643], ["Ga", 0.0, 0.0, 0.3643], ["Ga", 0.1667, 0.3333, 0.3643], ["Ga", 0.3333, 0.6667, 0.3643], ["Ga", 0.3333, 0.1667, 0.3643], ["Ga", 0.5, 0.5, 0.3643], ["Ga", 0.6667, 0.8333, 0.3643], ["Ga", 0.5, 0.0, 0.3643], ["Ga", 0.6667, 0.3333, 0.3643], ["Ga", 0.8333, 0.6667, 0.3643], ["Ga", 0.8333, 0.1667, 0.3643], ["N", 0.1667, 0.6667, 0.3511], ["N", 0.3333, 1.0, 0.3511], ["N", 0.1667, 0.1667, 0.3511], ["N", 0.3333, 0.5, 0.3511], ["N", 0.5, 0.8333, 0.3511], ["N", 0.5, 0.3333, 0.3511], ["N", 0.6667, 0.6667, 0.3511], ["N", 0.8333, 1.0, 0.3511], ["N", 0.6667, 0.1667, 0.3511], ["N", 0.8333, 0.5, 0.3511], ["N", 0.0, 0.8333, 0.3511], ["N", 1.0, 0.3333, 0.3511], ["H", 0.3333, 1.0, 0.3301], ["H", 0.1667, 0.1667, 0.3301], ["H", 0.3333, 0.5, 0.3301], ["H", 0.5, 0.8333, 0.3301], ["H", 0.6667, 0.6667, 0.3301], ["H", 0.6667, 0.1667, 0.3301], ["H", 0.8333, 0.5, 0.3301], ["H", 0.0, 0.8333, 0.3301], ["H", 1.0, 0.3333, 0.3301], ["Ga", 0.9954, 0.4962, 0.9994], ["Ga", 0.1611, 0.8268, 0.9988], ["Ga", 0.0045, 0.0053, 0.9984], ["Ga", 0.1662, 0.3367, 0.9994], ["Ga", 0.3312, 0.6712, 0.9989], ["Ga", 0.3313, 0.1704, 0.0014], ["Ga", 0.499, 0.5079, 0.0024], ["Ga", 0.6677, 0.8409, 0.9993], ["Ga", 0.4969, 0.0015, 0.002], ["Ga", 0.6657, 0.3381, 0.0007], ["Ga", 0.8325, 0.6677, 0.0004], ["Ga", 0.8348, 0.1687, 0.0002], ["N", 0.1629, 0.6637, 0.0129], ["N", 0.3263, 0.9987, 0.0126], ["N", 0.1661, 0.17, 0.0137], ["N", 0.3311, 0.5053, 0.0133], ["N", 0.4991, 0.8354, 0.0139], ["N", 0.498, 0.3378, 0.0139], ["N", 0.6689, 0.6738, 0.0131], ["N", 0.8368, 0.0021, 0.0126], ["N", 0.6664, 0.1704, 0.0131], ["N", 0.8323, 0.5018, 0.0139], ["N", 0.0006, 0.8369, 0.0123], ["N", 0.9986, 0.3344, 0.0136], ["Ga", 0.1663, 0.6659, 0.0531], ["Ga", 0.3316, 0.9992, 0.0533], ["Ga", 0.166, 0.1672, 0.0535], ["Ga", 0.332, 0.5006, 0.0534], ["Ga", 0.4998, 0.8328, 0.0536], ["Ga", 0.4999, 0.3338, 0.0539], ["Ga", 0.6677, 0.6684, 0.0535], ["Ga", 0.8342, 0.0001, 0.053], ["Ga", 0.6673, 0.1675, 0.0534], ["Ga", 0.8337, 0.5003, 0.0536], ["Ga", 0.0006, 0.8345, 0.0529], ["Ga", 0.0, 0.3338, 0.0534], ["N", 0.0, 0.5, 0.0668], ["N", 0.1667, 0.8333, 0.0668], ["N", 0.0, 0.0, 0.0668], ["N", 0.1667, 0.3333, 0.0668], ["N", 0.3333, 0.6667, 0.0668], ["N", 0.3333, 0.1667, 0.0668], ["N", 0.5, 0.5, 0.0668], ["N", 0.6667, 0.8333, 0.0668], ["N", 0.5, 0.0, 0.0668], ["N", 0.6667, 0.3333, 0.0668], ["N", 0.8333, 0.6667, 0.0668], ["N", 0.8333, 0.1667, 0.0668], ["Ga", 0.0, 0.5, 0.1071], ["Ga", 0.1667, 0.8333, 0.1071], ["Ga", 0.0, 0.0, 0.1071], ["Ga", 0.1667, 0.3333, 0.1071], ["Ga", 0.3333, 0.6667, 0.1071], ["Ga", 0.3333, 0.1667, 0.1071], ["Ga", 0.5, 0.5, 0.1071], ["Ga", 0.6667, 0.8333, 0.1071], ["Ga", 0.5, 0.0, 0.1071], ["Ga", 0.6667, 0.3333, 0.1071], ["Ga", 0.8333, 0.6667, 0.1071], ["Ga", 0.8333, 0.1667, 0.1071], ["N", 0.1667, 0.6667, 0.1203], ["N", 0.3333, 1.0, 0.1203], ["N", 0.1667, 0.1667, 0.1203], ["N", 0.3333, 0.5, 0.1203], ["N", 0.5, 0.8333, 0.1203], ["N", 0.5, 0.3333, 0.1203], ["N", 0.6667, 0.6667, 0.1203], ["N", 0.8333, 1.0, 0.1203], ["N", 0.6667, 0.1667, 0.1203], ["N", 0.8333, 0.5, 0.1203], ["N", 0.0, 0.8333, 0.1203], ["N", 1.0, 0.3333, 0.1203], ["Ga", 0.1667, 0.6667, 0.1607], ["Ga", 0.3333, 1.0, 0.1607], ["Ga", 0.1667, 0.1667, 0.1607], ["Ga", 0.3333, 0.5, 0.1607], ["Ga", 0.5, 0.8333, 0.1607], ["Ga", 0.5, 0.3333, 0.1607], ["Ga", 0.6667, 0.6667, 0.1607], ["Ga", 0.8333, 1.0, 0.1607], ["Ga", 0.6667, 0.1667, 0.1607], ["Ga", 0.8333, 0.5, 0.1607], ["Ga", 0.0, 0.8333, 0.1607], ["Ga", 1.0, 0.3333, 0.1607], ["N", 0.0, 0.5, 0.1739], ["N", 0.1667, 0.8333, 0.1739], ["N", 0.0, 0.0, 0.1739], ["N", 0.1667, 0.3333, 0.1739], ["N", 0.3333, 0.6667, 0.1739], ["N", 0.3333, 0.1667, 0.1739], ["N", 0.5, 0.5, 0.1739], ["N", 0.6667, 0.8333, 0.1739], ["N", 0.5, 0.0, 0.1739], ["N", 0.6667, 0.3333, 0.1739], ["N", 0.8333, 0.6667, 0.1739], ["N", 0.8333, 0.1667, 0.1739], ["Ga", 0.0, 0.5, 0.2142], ["Ga", 0.1667, 0.8333, 0.2142], ["Ga", 0.0, 0.0, 0.2142], ["Ga", 0.1667, 0.3333, 0.2142], ["Ga", 0.3333, 0.6667, 0.2142], ["Ga", 0.3333, 0.1667, 0.2142], ["Ga", 0.5, 0.5, 0.2142], ["Ga", 0.6667, 0.8333, 0.2142], ["Ga", 0.5, 0.0, 0.2142], ["Ga", 0.6667, 0.3333, 0.2142], ["Ga", 0.8333, 0.6667, 0.2142], ["Ga", 0.8333, 0.1667, 0.2142], ["N", 0.1667, 0.6667, 0.2274], ["N", 0.3333, 1.0, 0.2274], ["N", 0.1667, 0.1667, 0.2274], ["N", 0.3333, 0.5, 0.2274], ["N", 0.5, 0.8333, 0.2274], ["N", 0.5, 0.3333, 0.2274], ["N", 0.6667, 0.6667, 0.2274], ["N", 0.8333, 1.0, 0.2274], ["N", 0.6667, 0.1667, 0.2274], ["N", 0.8333, 0.5, 0.2274], ["N", 0.0, 0.8333, 0.2274], ["N", 1.0, 0.3333, 0.2274], ["H", 0.3333, 1.0, 0.2485], ["H", 0.1667, 0.1667, 0.2485], ["H", 0.3333, 0.5, 0.2485], ["H", 0.5, 0.8333, 0.2485], ["H", 0.6667, 0.6667, 0.2485], ["H", 0.6667, 0.1667, 0.2485], ["H", 0.8333, 0.5, 0.2485], ["H", 0.0, 0.8333, 0.2485], ["H", 1.0, 0.3333, 0.2485], ["O", 0.2846, 0.9253, 0.6572], ["Ti", 0.8479, 0.4681, 0.8779], ["O", 0.907, 0.0102, 0.6631], ["O", 0.3264, 0.3065, 0.7635], ["Ti", 0.5005, 0.365, 0.8758], ["O", 0.7965, 0.2842, 0.6679], ["O", 0.0488, 0.7595, 0.7994], ["O", 0.363, 0.9822, 0.8027], ["O", 0.325, 0.1622, 0.6167], ["O", 0.4849, 0.144, 0.6834], ["O", 0.0498, 0.9583, 0.8667], ["Ti", 0.0067, 0.6206, 0.8234], ["O", 0.4856, 0.3658, 0.9129], ["Ti", 0.5934, 0.0021, 0.8527], ["Ti", 0.0225, 0.1676, 0.6419], ["O", 0.9661, 0.267, 0.9164], ["Ti", 0.2374, 0.1354, 0.7362], ["Ga", 0.0333, 0.7004, 0.6478], ["O", 0.292, 0.9831, 0.9254], ["O", 0.6874, 0.1891, 0.9247], ["O", 0.6014, 0.5314, 0.7175], ["Ga", 0.4931, 0.4216, 0.7458], ["Ga", 0.6883, 0.713, 0.7036], ["Ti", 0.3663, 0.3396, 0.638], ["O", 0.9451, 0.3905, 0.8635], ["O", 0.3958, 0.9638, 0.8594], ["Ti", 0.6596, 0.1559, 0.6881], ["O", 0.0982, 0.168, 0.7124], ["Ti", 0.5949, 0.215, 0.7455], ["O", 0.8146, 0.6917, 0.6151], ["O", 0.6621, 0.3651, 0.8726], ["O", 0.1487, 0.8194, 0.6159], ["O", 0.4996, 0.8079, 0.8655], ["O", 0.4877, 0.0036, 0.9644], ["Ti", 0.5649, 0.6914, 0.8787], ["Ga", 0.1561, 0.1417, 0.8753], ["O", 0.8333, 0.1613, 0.9623], ["O", 0.1616, 0.3422, 0.9626], ["O", 0.2981, 0.643, 0.6144], ["O", 0.6228, 0.9585, 0.8197], ["O", 0.4104, 0.1276, 0.7388], ["Ga", 0.1812, 0.9997, 0.6368], ["O", 0.5338, 0.3907, 0.6589], ["O", 0.5023, 0.5241, 0.9636], ["O", 0.3409, 0.1961, 0.8656], ["O", 0.183, 0.9959, 0.7062], ["Ti", 0.2141, 0.3395, 0.6921], ["O", 0.7122, 0.6988, 0.6638], ["O", 0.644, 0.3566, 0.9633], ["O", 0.0017, 0.4597, 0.6164], ["Ga", 0.1982, 0.0615, 0.9392], ["O", 0.1484, 0.1543, 0.9137], ["O", 0.0142, 0.8549, 0.6578], ["Ti", 0.3914, 0.0948, 0.8361], ["Ga", 0.5349, 0.3399, 0.6946], ["O", 0.0796, 0.5102, 0.8153], ["Ga", 0.3289, 0.9744, 0.6941], ["O", 0.5481, 0.7554, 0.7124], ["O", 0.6402, 0.1711, 0.7805], ["O", 0.8048, 0.4611, 0.8143], ["O", 0.3645, 0.8435, 0.7107], ["O", 0.6708, 0.3253, 0.7143], ["O", 0.9762, 0.7667, 0.9129], ["Ti", 0.3351, 0.8001, 0.6391], ["O", 0.7545, 0.7804, 0.8803], ["O", 0.1546, 0.7288, 0.8481], ["O", 0.505, 0.899, 0.9198], ["Ga", 0.8416, 0.3883, 0.6379], ["O", 0.3496, 0.6984, 0.9609], ["O", 0.4977, 0.954, 0.6169], ["O", 0.2453, 0.382, 0.8171], ["Ga", 0.9231, 0.2271, 0.8798], ["Ti", 0.6451, 0.3188, 0.8045], ["Ga", 0.3694, 0.6848, 0.6964], ["Ti", 0.973, 0.6535, 0.9421], ["O", 0.1755, 0.3296, 0.6158], ["O", 0.8506, 0.6646, 0.9628], ["O", 0.8429, 0.1519, 0.619], ["O", 0.7044, 0.8629, 0.6181], ["O", 0.7531, 0.0845, 0.8716], ["O", 0.0404, 0.0348, 0.9601], ["Ti", 0.2941, 0.7492, 0.8696], ["Ti", 0.9253, 0.7931, 0.8795], ["O", 0.6932, 0.3715, 0.6164], ["O", 0.5138, 0.5214, 0.8625], ["O", 0.6467, 0.0865, 0.7252], ["O", 0.9629, 0.4824, 0.9616], ["O", 0.0628, 0.3186, 0.6634], ["Ti", 0.634, 0.0298, 0.9426], ["Ga", 0.6718, 0.0005, 0.6336], ["O", 0.0178, 0.0083, 0.6162], ["O", 0.5038, 0.6435, 0.9122], ["O", 0.2376, 0.7306, 0.9054], ["O", 0.3649, 0.3116, 0.7096], ["Ga", 0.86, 0.3269, 0.9381], ["O", 0.8807, 0.4866, 0.9147], ["Ti", 0.8366, 0.8352, 0.6411], ["O", 0.158, 0.6399, 0.6566], ["Ga", 0.1778, 0.9403, 0.7938], ["O", 0.8998, 0.6326, 0.8591], ["O", 0.4933, 0.8533, 0.7659], ["O", 0.1483, 0.0172, 0.7625], ["Ga", 0.535, 0.8966, 0.7312], ["O", 0.1906, 0.1721, 0.6569], ["O", 0.2523, 0.5024, 0.7068], ["Ga", 0.0472, 0.1995, 0.9411], ["Ti", 0.1475, 0.4283, 0.8395], ["O", 0.081, 0.2477, 0.8621], ["O", 0.857, 0.5516, 0.6532], ["O", 0.8583, 0.8469, 0.7137], ["Ga", 0.3095, 0.2763, 0.8025], ["O", 0.6508, 0.8532, 0.9613], ["O", 0.224, 0.0934, 0.817], ["O", 0.5831, 0.1674, 0.8334], ["O", 0.3423, 0.2003, 0.9628], ["Ga", 0.5017, 0.688, 0.9474], ["Ga", 0.1685, 0.4858, 0.6373], ["Ga", 0.526, 0.979, 0.7917], ["O", 0.5031, 0.4794, 0.6148], ["O", 0.4242, 0.7513, 0.6613], ["Ga", 0.684, 0.5274, 0.6372], ["O", 0.3205, 0.4474, 0.6592], ["Ga", 0.0069, 0.9796, 0.6962], ["Ti", 0.3285, 0.8472, 0.9349], ["O", 0.6389, 0.0063, 0.6695], ["Ti", 0.4988, 0.3631, 0.9493], ["O", 0.4795, 0.3077, 0.8173], ["O", 0.1442, 0.7817, 0.9608], ["O", 0.6055, 0.3712, 0.766], ["O", 0.2645, 0.5692, 0.861]]}, "definitions": "The barrier for holes is the channel's valence edge less the insulator's, and that for electrons is the insulator's conduction edge less the channel's. By our own rule, the glass's valence edge passes over one filled level for every 20 anions, which in oxides usually puts it 0.2 to 0.7 eV under the highest, and with nitrogen can put it further. Its conduction edge passes over up to as many empty levels that are spread over fewer than ten atoms.", "run_times": ["r²SCAN and HSE06 on the channel's crystal (4 atoms): 11 s on 16 vCPUs (Intel Xeon).", "melt, quench and vibrations of the glass with PET-MAD, 6 runs (110 atoms): 2,395 to 4,242 s each on 4 vCPUs (AMD EPYC).", "r²SCAN relaxation of the glass in the DFT code, 6 runs (110 atoms): 220 to 949 s each on 16 vCPUs (AMD EPYC, Intel Xeon).", "levels of the glass in the DFT code, once with HSE06 and twice with dielectric-dependent PBE0, 6 runs (110 atoms): 337 to 811 s each on 16 vCPUs (AMD EPYC, Intel Xeon).", "melt and quench of the insulator on the channel with PET-MAD, 10 runs (298 atoms): 1,313 to 3,995 s each on 16 vCPUs (AMD EPYC).", "r²SCAN relaxation of the stack in the DFT code, 10 runs (388 atoms): 350 to 1,284 s each on 16 vCPUs (AMD EPYC, Intel Xeon)."]}